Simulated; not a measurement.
{"formula": "Tl3La2ScTe6", "space_group": "C2/m", "property": "Bader charges", "method": {"name": "r²SCAN+rVV10, with Bader's analysis of the density", "program": "our DFT code", "known_error": "In our tests on over 100 crystals, our DFT code's and VASP's mean charges of an element differed by 0.01 e in the median, and by about 0.3 e at most, in perchlorates, where our DFT code's match a calculation with all the electrons."}, "notes": ["A Bader charge is not an oxidation state: in a salt it's usually smaller, and in an alloy it also counts how the atoms share the space.", "Our own script averages the atoms' charges, and gives any maximum of the density on a bond between two like atoms of a non-metal or metalloid to those atoms.", "The values leave out spin–orbit coupling.", "The remaining notes are on the crystal's structure and ground state.", "Without spin–orbit coupling, a narrow gap in r²SCAN+rVV10 of a compound of Sb, Te, Hg or Tl can be too wide as well as too narrow.", "With spin–orbit coupling a gap in r²SCAN+rVV10 is usually too narrow, so it needn't be nearer the real one than the gap without."], "structure": {"cell": {"a": 7.814, "b": 13.5, "c": 8.432, "beta": 107.96}, "sites": [["Tl", "2a", 0, 0, 0], ["Tl", "4g", 0, 0.3265, 0], ["La", "4h", 0, 0.1656, 0.5], ["Sc", "2d", 0, 0.5, 0.5], ["Te", "4i", 0.2637, 0, 0.7234], ["Te", "8j", 0.227, 0.3446, 0.7156]], "relaxed_in": "r²SCAN+rVV10", "starting_structure": "a calculated one from the Alexandria database"}, "values": {"mean_charges_e": {"Tl": 0.49, "La": 1.72, "Sc": 1.71, "Te": -1.1}, "mean_basin_volumes_Å3": {"Tl": 32.5, "La": 23.6, "Sc": 12.5, "Te": 44.3}}, "ground_state": {"method": "r²SCAN+rVV10", "program": "our DFT code", "energy_above_hull_meV_per_atom": 16, "magnetic_order": "none"}, "run_times": {"this_property": ["Our DFT code, r²SCAN+rVV10 single point with Bader charges (12 atoms, 100 k-points): 17 s on 16 vCPUs (Intel Xeon)."]}}